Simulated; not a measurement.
{"formula": "Li3AmP2", "space_group": "P-3m1", "property": "plasma frequency and Fermi velocity", "method": {"name": "r²SCAN", "program": "The DFT code and BoltzTraP2 26.3.1", "known_error": "In our tests on 28 metals, its plasma frequencies missed the measured ones by 13% in the median and were mostly too high, most of all in the magnets Fe and FeSn, at 1.7 and 2.6 times the measured."}, "notes": ["BoltzTraP2 interpolated the bands from 328 irreducible k-points. The sums over the Fermi surface are at 300 K, without spin–orbit coupling. The plasma frequency is Drude's, unscreened. All electrons are taken to have one mean free path λ, which isn't calculated. Correlations that make electrons heavier are left out.", "In reality an actinide's 5f bands are much changed by spin–orbit coupling and by correlation, which are left out, so these figures are only a rough guide wherever those bands reach the Fermi level.", "These are the figures of the magnetic order that is given, and can change much with that order.", "The remaining notes are on the crystal's structure and ground state.", "Nearly all the compounds of Am from which the hull is built are copies of like elements' compounds, so a missing competing phase is likelier than usual.", "A partly filled 5f shell has several states in r²SCAN, and a calculation can end in one that is up to 0.1 eV per atom above the lowest, with another gap and another ranking of the magnetic orders. In our tests, r²SCAN's volumes for metals with moments on americium ran from 4 to 15% too large. In our tests against measurement, r²SCAN bound trivalent americium too weakly, by about 0.8 eV for each Am atom, and tetravalent by 0.4. So it can make americium divalent where it really isn't.", "The ground state's moments on americium are the spins alone, without the orbital moments that spin–orbit coupling brings. In trivalent americium, the usual kind, the orbital moment cancels the spin, so americium may really have no moment.", "DFT can miss strong correlation in the 5f bands of americium, so the real states at the Fermi level may be quite different.", "r²SCAN can give a metal moments that are too large, or that the real one lacks, and can choose the wrong order."], "caution": "The crystal's structure or ground state is in some doubt; see the notes after the results.", "structure": {"cell": {"a": 4.158, "c": 6.681}, "sites": [["Li", "1a", 0, 0, 0], ["Li", "2d", "1/3", "2/3", 0.1439], ["Am", "1b", 0, 0, 0.5], ["P", "2d", "1/3", "2/3", 0.754]], "relaxed_in": "r²SCAN", "starting_structure": "a guess, made by putting other elements into another crystal's structure, with its cell estimated from like compounds, by learned potentials and a fit to DFT's volumes"}, "values": {"plasma_frequency_eV": 2.52, "rms_fermi_velocity_1e5_m_per_s": 2.81, "resistivity_times_mean_free_path_1e-16_ohm_m2": 22.7, "lowest_plasma_frequency_eV": 0.99, "highest_plasma_frequency_eV": 3.0, "resistivity_times_mean_free_path_along_best_axis_1e-16_ohm_m2": 16.4, "resistivity_times_mean_free_path_along_worst_axis_1e-16_ohm_m2": 101}, "ground_state": {"method": "r²SCAN", "program": "dft", "energy_above_hull_meV_per_atom": 0, "magnetic_order": "antiferromagnetic", "kind_of_order_is_decided_in_this_method": false}, "notes_on_the_results": {"notes": ["The plasma frequency is 3.00 eV in the ab plane and 0.99 along c, with a root mean square of 2.52. On their own k-mesh, these sums have 0.51 states per eV and atom at the Fermi level.", "The resistivity times λ is 16.4 × 10⁻¹⁶ Ω m² in the ab plane and 101 along c, with a harmonic mean of 22.7.", "The remaining notes are on the crystal's structure and ground state.", "The magnetic order is undecided, since the lowest states are too close to rank with confidence."]}, "run_times": {"this_property": ["r²SCAN single point with band energies, 5 runs (12 atoms, 588 k-points, spin-polarised): from 17 s (bands at 58 k-points) to 47 s (bands at 320 k-points) on 16 vCPUs (Intel Xeon), summing to 2.9 min.", "BoltzTraP2, band interpolation and Boltzmann transport, 3 runs (12 atoms, 8 bands): from 3 s (122 irreducible k-points) to 4 s (328 irreducible k-points) on 4 vCPUs (AMD EPYC), summing to 11 s.", "Together these used 46 vCPU-minutes."]}}